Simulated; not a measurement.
{"formula": "SrSc2O4", "space_group": "Pnma", "property": "vacancy", "of": {"defect": "Sc vacancy", "site": ["Sc", "4c", 0.0697, 0.25, 0.39], "ends_as": "Sr on Sc's site beside a vacancy of Sr", "charge": 0}, "method": {"name": "r²SCAN supercell, relaxed in a fixed cell", "program": "our DFT code", "known_error": "In 25 pure metals the vacancy's energy was 0.3 eV from the measured one on average and up to 1.1 eV off, and five vacancies other than O's in compounds with a gap were 0.2 to 1.1 eV too low; no alloy or metallic compound was checked, and of magnetic compounds only two oxides, whose O vacancies were 0.3 and 0.9 eV too high."}, "notes": ["It is in a supercell of 112 atoms that repeats every 11.6 Å.", "In the compound the chemical potential of Sc is at most its element's, and wherever it is lower, the vacancy costs less by as much.", "Only the neutral defect was calculated, though in a crystal with a gap a charged one may cost less.", "An element's sites are numbered in the order in which the structure lists them.", "The remaining notes are on the crystal's structure and ground state.", "The gap in r²SCAN is typically 20 to 30% too narrow, by our tests."], "caution": "Some of these results are doubtful; see the notes after them.", "structure": {"cell": {"a": 9.696, "b": 3.186, "c": 11.295}, "sites": [["Sr", "4c", 0.2447, 0.25, 0.1537], ["Sc", "4c", 0.0697, 0.25, 0.39], ["Sc", "4c", 0.0787, 0.25, 0.8939], ["O", "4c", 0.0745, 0.25, 0.5737], ["O", "4c", 0.2925, 0.25, 0.8403], ["O", "4c", 0.3835, 0.25, 0.5205], ["O", "4c", 0.4782, 0.25, 0.2834]], "relaxed_in": "r²SCAN", "starting_structure": "a calculated one from the Alexandria database"}, "values": {"formation_energy_with_its_atom_put_in_its_element_eV": 13.17, "the_same_with_no_atom_moved_eV": 15.0, "element_as": "hcp Sc (space group P6_3/mmc, ferromagnetic in r²SCAN, unlike the real metal; the moments lower that metal by about 40 meV per Sc atom)", "change_of_net_moment_muB": null}, "ground_state": {"method": "r²SCAN", "program": "our DFT code", "energy_above_hull_meV_per_atom": 0, "magnetic_order": "none"}, "notes_on_the_results": {"notes": ["Of the sites that DFT relaxed, the cheapest is Sc1.", "Relaxing moves the nearest atoms: 6 O by 0.13 to 0.38 Å outwards. One Sr atom moves into the empty site and leaves its own, so the defect is an antisite beside a vacancy of Sr. The distances that shorten by 0.4 Å or more, to under 3.6 Å, are 1 Sr–Sr from 5.31 to 3.38 Å, 2 Sc–Sr from 4.49 to 3.27 Å, 1 O–Sr from 5.02 to 2.47 Å, 2 Sc–Sr from 6.20 to 3.53 Å, 2 O–Sr from 4.65 to 2.53 Å, 1 O–Sr from 4.36 to 3.18 Å and 2 more, which may include new bonds.", "It has no moment in this cell, where both spins share an odd number of electrons equally, though a lone vacancy would have at least one unpaired. A state with 2.4 μB lies 0.11 eV lower in this cell. It was set aside, since it lies higher once each has its estimated correction for band filling. That estimate is rough for such a vacancy, so its moment is unsure. The crystal's gap in r²SCAN is 4.01 eV, and the vacancy leaves 3.0 holes in the valence band or near it. Electrons or holes crowd the band of so small a cell, and an estimate of that, 0.42 eV, has been taken off the energy. Even so, the vacancy's energy can lie 0.5 eV from a lone one's.", "Many real oxides, nitrides and halides trap a hole on one or two anions beside a cation's vacancy, and a functional without exact exchange tends to spread it. So such a vacancy's empty levels may lie much deeper in the gap, and nothing here shows that it is a shallow acceptor.", "A learned potential (PET-OMat) gave DFT its first guesses. It also pushed the atoms around this vacancy to look for other minima, and the lowest that it reached in that way led DFT to a higher form. 16 further starting structures for DFT had a new bond between two of the vacancy's anions, or one anion moved into the empty site. Those gave no clearly lower form. The potential also relaxed nearby atoms of other elements into the empty site. Only its lowest result was a further starting structure for DFT, with one Sr moved in from 3.2 Å away. That led to the lowest form. No run began with a new bond between the anions around the site that the Sr left, which might lower the form with the moved Sr. A form with the site still empty could persist behind a barrier, which wasn't calculated. Such a starting structure might lower another site too. Such a search can miss a still lower form. Also relaxed: Sc1 from a pushed guess, 0.11 eV higher, but 0.31 eV lower without our estimates for crowded bands (its largest move is O's 1.37 Å and its shortest new contact is O–O at 1.36 Å); Sc1 from its first guess, 0.37 eV higher (its largest move is Sr's 0.37 Å); Sc1 from a starting structure with bonded anions, 0.46 eV higher (its largest move is O's 0.80 Å and its shortest new contact is O–O at 1.36 Å); Sc1 from a starting structure with bonded anions, 0.58 eV higher; Sc2 from its first guess, 0.64 eV higher; Sc2 from a starting structure with bonded anions, 0.66 eV higher; Sc2 from a starting structure with bonded anions, 0.86 eV higher; Sc1 from a starting structure with an anion in the empty site, 0.99 eV higher; Sc1 from a starting structure with bonded anions, 1.02 eV higher; Sc1 from a starting structure with an anion in the empty site, 1.06 eV higher; Sc2 from a starting structure with bonded anions, 1.07 eV higher; Sc2 from a starting structure with an anion in the empty site, 1.16 eV higher; and 2 more. Part of that comparison is only on the relaxation's coarser k-points.", "The remaining notes are on the crystal's structure and ground state.", "Only estimates put some other structures of this formula higher, so one may still be lower. They rest partly on a stored DFT result in ABINIT's r²SCAN, shifted by a fit to the scale of our DFT code's r²SCAN, and partly on a structure that a learned potential relaxed, and DFT didn't."]}, "run_times": {"this_property": ["The learned potential PET-OMat, relaxations of a supercell with a vacancy (111 atoms, 2 defect positions): 53 s on 16 vCPUs (AMD EPYC).", "Our DFT code, r²SCAN relaxation in a fixed cell, 42 runs (111 atoms, 4 k-points): from 34 s (4 steps) to 4.3 min (spin-polarised, 21 steps) on 16 vCPUs (AMD EPYC), summing to 72 min.", "Our DFT code, r²SCAN single point, 48 runs (111 atoms, spin-polarised): from 35 s (4 k-points) to 2.6 min (16 k-points) on 16 vCPUs (AMD EPYC), summing to 43 min.", "Our DFT code, r²SCAN single point, 2 runs (28 atoms): 12 s (16 k-points) and 22 s (64 k-points) on 4 vCPUs (AMD EPYC).", "Our DFT code, r²SCAN relaxation in a fixed cell, 2 runs (4 k-points, 5 steps): 2.1 min (112 atoms) and 2.2 min (111 atoms) on 4 vCPUs (Intel Xeon).", "Our DFT code, r²SCAN relaxation in a fixed cell (111 atoms, 4 k-points, spin-polarised, 9 steps): 5.4 min on 16 vCPUs (Intel Xeon).", "Our DFT code, r²SCAN single point, 5 runs (111 atoms): from 2.0 min (4 k-points) to 8.4 min (16 k-points) on 4 vCPUs (Intel Xeon), summing to 26 min.", "Together these used 35 vCPU-hours.", "Its runs, timed or not, include those on the perfect crystal, but not any shared ones behind its element's energy.", "Besides those, the learned potential PET-OMat, relaxations with an atom of another element moved into the empty site: 26 min on 16 vCPUs (AMD EPYC), for 64 vacancies at once."]}}